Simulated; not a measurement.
{"formula": "BaTiO3", "space_group": "C222_1", "property": "surface energy and band edges", "of": {"face": "(0 1 0)", "termination": "2 O, with Ba2Ti2O2 at 0.77 Å beneath it as cut"}, "method": {"name": "r²SCAN on a slab, with HSE06 for the band edges that are marked so", "program": "dft", "known_error": "In our tests on ten faces, ionisation energies were on average 0.4 eV off in HSE06 and 0.8 in r²SCAN, and up to 1.1 and 1.7 too low (MgO), and seven faces' affinities 0.3 and 0.4 eV off on average, and up to 0.9 and 1.2; the surface energy is untested."}, "notes": ["The cut parts a slightly buckled plane of atoms, and a face that ends in the whole plane can have very different values.", "The cut breaks 29.8 Ba–O (2.80 to 2.99 Å) and 5.0 Ti–O (1.95 Å) bonds per nm², for the two new faces together.", "The slab is bare and stoichiometric. A learned potential (PET-OMat) chose its cut and starting positions, from which r²SCAN relaxed it, with its middle held. A reconstruction may have been missed.", "The remaining notes are on the crystal's structure and ground state.", "The crystal lies 6 meV per atom above another structure of this formula, a measured one (COD 9016624) in space group R3m.", "A real form can lie above another if it is made at high pressure or temperature. DFT can also misrank two forms, as r²SCAN puts rutile above anatase, and hcp Co above bcc.", "The gap in r²SCAN is typically 20 to 30% too narrow, by our tests."], "structure": {"cell": {"a": 5.764, "b": 9.914, "c": 13.987}, "sites": [["Ba", "4b", 0, 0.0009, 0.25], ["Ba", "8c", 0.0146, 0.3343, 0.0966], ["Ti", "4a", 0.0271, 0, 0], ["Ti", "8c", 0.0237, 0.3314, 0.8461], ["O", "4b", 0, 0.5208, 0.25], ["O", "8c", 0.0004, 0.1644, 0.9196], ["O", "8c", 0.2244, 0.2557, 0.7532], ["O", "8c", 0.2473, 0.0822, 0.0806], ["O", "8c", 0.2489, 0.0844, 0.4191]], "relaxed_in": "r²SCAN", "starting_structure": "a calculated one from the Materials Project", "slab": {"atoms": 150, "thickness_A": 24.8, "surface_cell": {"a": 5.76, "b": 13.99, "gamma": 90.0}}}, "values": {"surface_energy_J_per_m2": 1.27, "ionisation_energy_eV": 4.95, "electron_affinity_eV": 2.44, "ionisation_energy_hse06_eV": 5.66, "electron_affinity_hse06_eV": 2.05, "gap_at_face_eV": 2.51, "tensile_surface_stress_averaged_over_directions_N_per_m": 0.4, "outer_atoms_move_out_from_slab_middle_A": {"O": -0.16}}, "measured": ["Measured on BaTiO3 (phase not stated): electron affinity 3.82 eV (conduction band minimum relative to vacuum)."], "ground_state": {"method": "r²SCAN", "program": "dft", "energy_above_hull_meV_per_atom": 6, "magnetic_order": "none"}, "run_times": {"this_property": ["The learned potential PET-OMat, first guess at the structure, which DFT may not use (30 atoms): 9 s on 4 vCPUs (Intel Xeon).", "The learned potential PET-OMat, screening and relaxations of candidate slabs, 3 runs (at most 128 atoms): from 2.2 min (1 face) to 8.5 min (12 faces) on 16 vCPUs, summing to 13 min.", "r²SCAN relaxation in a fixed cell, 6 runs (cell with vacuum): from 21 s (30 atoms, 9 k-points, 8 steps) to 3.3 min (150 atoms, 6 k-points, 8 steps) on 16 vCPUs (AMD EPYC), summing to 8.3 min.", "r²SCAN single point, 9 runs (cell with vacuum): from 14 s (30 atoms, 16 k-points) to 2.4 min (150 atoms, 8 k-points) on 16 vCPUs (AMD EPYC), summing to 7.9 min.", "r²SCAN single point, 4 runs (30 atoms): from 19 s (32 k-points) to 44 s (40 k-points) on 4 vCPUs (AMD EPYC), summing to 2.1 min.", "r²SCAN single point with band energies, 3 runs (cell with vacuum): from 84 s (60 atoms, 16 k-points, bands at 38 k-points) to 3.0 min (150 atoms, 8 k-points, bands at 18 k-points) on 16 vCPUs (AMD EPYC), summing to 7.4 min.", "r²SCAN single point with band energies (30 atoms, 32 k-points, bands at 1 k-point): 27 s on 4 vCPUs (AMD EPYC).", "HSE06 single point (30 atoms, 32 k-points): 43 s on 16 vCPUs (AMD EPYC).", "HSE06 single point, 3 runs (cell with vacuum): from 37 s (30 atoms, 9 k-points) to 2.6 min (90 atoms, 3 k-points) on 16 vCPUs (AMD EPYC), summing to 5.2 min.", "Together these used 11 vCPU-hours.", "These runs were for 3 cuts of its faces together."]}}